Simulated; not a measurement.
{"material": "amorphous SiO₂/largely crystalline HfO₂ with an oxide layer of 75% Y and 25% Ta", "family": "dipole layers between amorphous silica and largely crystalline hafnia", "design": {"dopant": "Y", "codopant": "Ta", "share": 25}, "added_cations_1e14_per_cm2": {"Ta": 1.81, "Y": 5.44}, "method": "Learned potentials made this structure. NEP89 quenched the two films, and PET-MAD relaxed them, and then, with every mass set to 25 u, melted the middle of the stack at 5000 K, held it at 3200 K for 4.5 ps, cooled it to 1400 K in 9 ps and then to 100 K, and relaxed it. r²SCAN at 500 eV (PAW, Γ point, dipole correction) then relaxed it for up to 12 steps, towards 0.12 eV/Å. Atoms tagged 0 stayed where the potentials put them, and those tagged 2 moved as one body. The undoped stacks' and crystalline oxides' values were calculated beforehand in the DFT code, with the same PAW files. A threshold shift is the vacuum step of a blank, which is the same stack with a layer of HfO₂, less this stack's.", "check_against_measurements": "This method missed its check: for six elements, differences between mean shifts were 0.32 V off, where 0.25 was allowed and predicting no change gives 0.44. That supports a large change's direction, and not its size. The other quantities are unchecked. Measured with Y alone, in other stacks: −0.14 V for 0.1 nm of its oxide, and −0.22 V for 0.7 nm (Zheng et al., IEEE Transactions on Electron Devices, 2022).", "limits": "There is no silicon channel, gate metal or fixed charge, and the layer was put at the interface by hand. The potentials have no explicit long-range electrostatics. PET-MAD's energies favour large dipoles more than r²SCAN's do, so it probably exaggerates differences between layers. The slab's free faces can set its gap. The melt's height is fixed by an assumed volume for each oxide, which the added thickness mostly repeats.", "note": "This is one small glass. Its step scatters from glass to glass by 0.6 to 1.2 V, depending on the layer, so only the mean of many is a prediction. A state's shares are as the DFT code divides it among the atoms, and another division would give other shares.", "zero_of_the_shifts": "The blank only adds HfO₂ to HfO₂, which should shift nothing, yet its vacuum step lies 0.26 ± 0.05 V from that of the stack with no layer, for an unknown cause. So the zero of these shifts is unsure by about that much, and those from the blank were mostly more negative than the measured ones. This layer's mean shift is negative from the blank and positive from the stack with no layer, so the calculation doesn't show which way it moves a threshold.", "threshold_shift_of_all_cells_V": {"mean": -0.205, "standard_error": 0.072, "cells": 128, "mean_from_the_stack_with_no_layer": 0.06}, "r2SCAN": {"vacuum_step_hafnia_less_silica_eV": -2.025, "slab_gap_eV": 3.763, "highest_filled_state_shares": {"O": 0.95, "Si": 0.03, "Hf": 0.0, "Y": 0.01, "Ta": 0.0}, "lowest_empty_state_shares": {"O": 0.41, "Si": 0.0, "Hf": 0.58, "Y": 0.0, "Ta": 0.01}, "threshold_shift_V": 0.417, "largest_force_left_eV_per_angstrom": 0.111, "dopants": {"Ta": {"effective_coordination_number": 4.79, "oxygen_bond_angstrom": 1.924, "share_of_its_oxygens_on_Si": 0.2, "share_of_its_oxygens_on_Hf": 0.5}, "Y": {"effective_coordination_number": 5.18, "oxygen_bond_angstrom": 2.249, "share_of_its_oxygens_on_Si": 0.27, "share_of_its_oxygens_on_Hf": 0.65}}, "Si_O_Si_bridges": 44, "oxygens_on_one_Si": 8, "O_O_bonds": 0}, "structure_from_the_learned_potentials": {"cell_angstrom": [10.5, 10.5, 29.0], "elements": "O O O Si O Si O Si O O O Si Si O Si O Si O O Si O O O Si Si O O O Si Si O Si O Si O Si O Si O Si O O Si O Si O O O O Si O O O O O O O O O O Si O Si O Si O O O O O Si O Hf Hf O Hf O O O O O O Hf O Hf Hf O Hf O Hf O O O O O Hf Hf Hf O O Hf O Hf O O O O Hf Hf O O O Hf O O O Hf O O Hf O O O Hf O O O O O O Hf O Hf O O O Hf O O Hf O O Hf O Y O O O O Y O O O O Ta Y O O Ta O Y Y O O O Y", "tags": "1110100110100011111010010000001110010101011001001011010100111100100011102221121221221211112211121112121211212121221211222122212121112122121212211111111111111111111111", "positions_angstrom": [[2.588, 5.793, 9.83], [2.8, 0.834, 11.925], [4.554, 0.517, 9.711], [3.048, 6.274, 8.316], [5.745, 5.836, 9.695], [3.704, 4.766, 5.85], [3.866, 1.414, 7.361], [3.409, 10.431, 10.758], [2.283, 9.873, 9.733], [5.513, 8.206, 5.236], [6.741, 4.796, 11.962], [8.765, 9.824, 6.168], [5.03, 0.634, 8.178], [2.208, 0.648, 5.412], [9.984, 9.301, 11.384], [4.133, 9.116, 11.368], [5.643, 7.228, 8.856], [6.603, 9.203, 12.425], [8.483, 1.502, 9.682], [8.962, 6.721, 6.36], [1.765, 5.081, 14.934], [8.94, 5.704, 7.639], [10.147, 10.12, 5.324], [2.736, 4.548, 10.882], [7.987, 1.631, 8.155], [7.657, 6.452, 5.389], [0.04, 3.918, 8.796], [5.44, 9.821, 7.286], [5.764, 9.775, 5.679], [8.961, 4.293, 8.436], [0.779, 9.245, 12.286], [5.622, 8.536, 11.384], [0.828, 1.39, 8.77], [3.611, 1.467, 5.76], [2.461, 5.691, 5.247], [5.508, 5.542, 11.271], [8.666, 0.412, 7.358], [9.092, 1.629, 11.15], [1.766, 6.825, 7.494], [0.959, 10.275, 8.953], [6.324, 6.992, 7.433], [8.161, 4.336, 9.828], [2.09, 3.876, 13.82], [6.371, 1.542, 8.228], [6.106, 6.777, 5.828], [9.216, 0.21, 11.911], [8.414, 3.063, 7.506], [5.112, 5.533, 5.424], [10.226, 9.575, 9.782], [1.471, 6.856, 5.885], [6.212, 8.365, 9.854], [9.11, 7.932, 11.656], [4.819, 0.511, 5.084], [4.264, 4.542, 11.395], [8.879, 8.308, 6.764], [7.593, 0.531, 16.702], [3.632, 4.993, 7.471], [3.628, 3.132, 5.438], [1.921, 4.501, 12.319], [0.078, 2.308, 11.038], [9.237, 6.701, 12.708], [5.378, 6.984, 12.037], [1.202, 9.896, 5.83], [1.726, 8.403, 5.351], [8.159, 4.274, 11.447], [1.096, 9.805, 7.435], [4.09, 7.516, 8.514], [7.354, 10.024, 5.352], [8.282, 2.747, 12.007], [2.284, 3.253, 10.028], [0.812, 2.74, 9.63], [10.402, 6.494, 5.618], [4.082, 9.429, 23.482], [9.339, 9.424, 23.494], [5.229, 0.676, 23.916], [3.062, 9.579, 19.781], [0.114, 6.93, 13.584], [0.303, 2.424, 22.098], [2.244, 0.08, 15.313], [5.555, 5.928, 22.097], [5.225, 4.178, 23.912], [4.178, 0.752, 19.277], [4.078, 5.925, 23.482], [8.085, 2.424, 21.911], [7.756, 5.764, 15.763], [1.42, 0.676, 22.38], [7.68, 3.897, 15.474], [0.678, 7.84, 18.398], [1.665, 7.738, 20.215], [8.248, 5.757, 19.86], [0.306, 9.426, 22.099], [8.08, 5.927, 21.911], [4.142, 3.989, 19.786], [4.496, 5.916, 18.166], [0.15, 8.166, 16.367], [1.415, 7.674, 22.376], [5.91, 0.62, 17.975], [2.793, 2.368, 19.719], [7.193, 7.581, 20.205], [2.789, 0.68, 23.855], [8.341, 2.396, 19.684], [10.482, 7.67, 23.91], [3.045, 5.892, 19.706], [5.225, 7.676, 23.913], [9.554, 9.123, 18.435], [6.762, 9.361, 18.469], [8.043, 0.676, 23.873], [5.775, 7.545, 18.523], [4.08, 2.425, 23.484], [4.819, 8.408, 17.058], [2.828, 5.922, 21.893], [4.337, 8.963, 14.445], [1.416, 4.174, 22.377], [2.834, 9.437, 21.894], [9.391, 0.774, 19.968], [5.56, 9.429, 22.103], [8.951, 9.502, 16.466], [4.279, 7.819, 19.851], [2.785, 4.177, 23.85], [9.337, 2.421, 23.494], [0.3, 5.923, 22.094], [7.089, 5.796, 18.02], [8.04, 7.676, 23.868], [6.67, 4.176, 22.393], [10.482, 4.173, 23.912], [6.853, 4.227, 20.227], [2.832, 2.424, 21.894], [9.387, 2.703, 17.853], [2.786, 7.678, 23.845], [6.861, 0.709, 20.209], [8.225, 9.703, 19.89], [1.796, 0.644, 20.281], [9.334, 5.922, 23.493], [4.522, 3.542, 16.942], [8.039, 4.175, 23.867], [8.089, 9.434, 21.912], [5.631, 4.165, 18.464], [10.486, 0.673, 23.914], [9.827, 6.415, 18.896], [6.674, 0.677, 22.397], [1.819, 6.065, 18.085], [5.559, 2.426, 22.104], [6.67, 7.677, 22.394], [1.689, 4.226, 20.195], [6.295, 8.081, 14.204], [7.754, 8.071, 15.917], [4.48, 0.468, 16.58], [5.816, 6.148, 15.317], [9.911, 5.584, 16.158], [3.044, 2.072, 16.053], [9.779, 0.24, 15.175], [3.571, 3.569, 14.416], [1.968, 2.674, 17.936], [6.693, 2.443, 18.308], [3.425, 9.211, 15.973], [3.917, 5.417, 15.875], [9.336, 5.266, 11.959], [2.268, 9.166, 18.001], [0.715, 6.673, 15.301], [1.171, 2.615, 14.256], [0.319, 4.303, 18.35], [8.834, 2.162, 15.882], [8.074, 6.575, 13.825], [9.404, 4.096, 20.034], [2.523, 7.408, 15.675], [1.201, 0.491, 13.401]]}, "structure_after_r2SCAN": {"cell_angstrom": [10.5, 10.5, 29.0], "elements": "O O O Si O Si O Si O O O Si Si O Si O Si O O Si O O O Si Si O O O Si Si O Si O Si O Si O Si O Si O O Si O Si O O O O Si O O O O O O O O O O Si O Si O Si O O O O O Si O Hf Hf O Hf O O O O O O Hf O Hf Hf O Hf O Hf O O O O O Hf Hf Hf O O Hf O Hf O O O O Hf Hf O O O Hf O O O Hf O O Hf O O O Hf O O O O O O Hf O Hf O O O Hf O O Hf O O Hf O Y O O O O Y O O O O Ta Y O O Ta O Y Y O O O Y", "tags": "1110100110100011111010010000001110010101011001001011010100111100100011102221121221221211112211121112121211212121221211222122212121112122121212211111111111111111111111", "positions_angstrom": [[2.576, 5.875, 9.83], [2.936, 0.985, 11.825], [4.633, 0.536, 9.715], [3.048, 6.274, 8.316], [5.781, 5.884, 9.712], [3.704, 4.766, 5.85], [3.866, 1.414, 7.361], [3.486, 10.469, 10.734], [2.364, 9.906, 9.707], [5.513, 8.206, 5.236], [6.789, 4.873, 11.989], [8.765, 9.824, 6.168], [5.03, 0.634, 8.178], [2.208, 0.648, 5.412], [10.075, 9.496, 11.359], [4.188, 9.153, 11.355], [5.646, 7.254, 8.842], [6.76, 9.322, 12.25], [8.507, 1.585, 9.678], [8.962, 6.721, 6.36], [2.035, 5.469, 14.898], [8.94, 5.704, 7.639], [10.147, 10.12, 5.324], [2.765, 4.67, 10.895], [7.987, 1.631, 8.155], [7.657, 6.452, 5.389], [0.04, 3.918, 8.796], [5.44, 9.821, 7.286], [5.764, 9.775, 5.679], [8.961, 4.293, 8.436], [0.841, 9.53, 12.312], [5.698, 8.619, 11.321], [1.01, 1.482, 8.711], [3.611, 1.467, 5.76], [2.461, 5.691, 5.247], [5.562, 5.637, 11.293], [8.666, 0.412, 7.358], [9.124, 1.708, 11.136], [1.766, 6.825, 7.494], [1.065, 10.37, 8.92], [6.324, 6.992, 7.433], [8.16, 4.379, 9.825], [2.134, 4.206, 13.815], [6.371, 1.542, 8.228], [6.106, 6.777, 5.828], [9.177, 0.3, 11.898], [8.414, 3.063, 7.506], [5.112, 5.533, 5.424], [10.307, 9.803, 9.776], [1.471, 6.856, 5.885], [6.232, 8.424, 9.783], [9.305, 8.058, 11.458], [4.819, 0.511, 5.084], [4.284, 4.678, 11.435], [8.879, 8.308, 6.764], [8.056, 1.092, 16.426], [3.632, 4.993, 7.471], [3.628, 3.132, 5.438], [1.912, 4.724, 12.292], [0.163, 2.282, 11.017], [9.429, 6.866, 12.525], [5.481, 7.093, 12.029], [1.202, 9.896, 5.83], [1.726, 8.403, 5.351], [8.2, 4.375, 11.437], [1.096, 9.805, 7.435], [4.09, 7.516, 8.514], [7.354, 10.024, 5.352], [8.402, 2.865, 12.018], [2.326, 3.353, 10.073], [0.888, 2.794, 9.618], [10.402, 6.494, 5.618], [4.538, 10.024, 23.154], [9.795, 10.019, 23.166], [5.685, 1.271, 23.588], [3.505, 10.173, 19.444], [0.371, 7.053, 13.301], [0.758, 3.019, 21.769], [2.556, 0.554, 15.105], [6.01, 6.523, 21.769], [5.681, 4.774, 23.583], [4.58, 1.38, 18.908], [4.534, 6.52, 23.153], [8.541, 3.019, 21.583], [8.103, 6.135, 15.565], [1.876, 1.271, 22.051], [8.121, 4.295, 15.194], [1.107, 8.422, 18.065], [2.119, 8.331, 19.881], [8.693, 6.338, 19.545], [0.761, 10.021, 21.771], [8.536, 6.523, 21.582], [4.58, 4.561, 19.549], [4.922, 6.436, 17.907], [0.518, 8.664, 16.044], [1.871, 8.27, 22.047], [6.369, 1.235, 17.626], [3.237, 2.96, 19.42], [7.635, 8.167, 19.856], [3.245, 1.276, 23.527], [8.815, 2.958, 19.338], [10.938, 8.265, 23.581], [3.458, 6.469, 19.395], [5.68, 8.271, 23.584], [9.959, 9.67, 18.123], [7.101, 9.941, 18.126], [8.499, 1.271, 23.544], [6.219, 8.095, 18.106], [4.535, 3.02, 23.156], [5.264, 8.739, 16.519], [3.284, 6.517, 21.564], [4.633, 9.541, 14.057], [1.872, 4.769, 22.049], [3.29, 10.032, 21.566], [9.81, 1.31, 19.645], [6.016, 10.024, 21.774], [9.278, 9.971, 16.186], [4.748, 8.464, 19.434], [3.241, 4.772, 23.522], [9.793, 3.017, 23.166], [0.756, 6.518, 21.766], [7.52, 6.302, 17.735], [8.495, 8.272, 23.539], [7.126, 4.772, 22.065], [10.938, 4.768, 23.584], [7.295, 4.812, 19.937], [3.288, 3.019, 21.565], [9.86, 3.247, 17.536], [3.242, 8.273, 23.516], [7.28, 1.285, 19.869], [8.606, 10.264, 19.558], [2.239, 1.232, 19.963], [9.79, 6.517, 23.165], [4.913, 3.972, 16.752], [8.495, 4.77, 23.539], [8.545, 10.029, 21.583], [6.058, 4.703, 18.225], [10.942, 1.268, 23.586], [10.297, 7.014, 18.65], [7.13, 1.272, 22.068], [2.278, 6.647, 17.734], [6.015, 3.021, 21.775], [7.125, 8.272, 22.066], [2.122, 4.851, 19.876], [6.507, 8.435, 14.157], [8.071, 8.497, 15.766], [4.93, 0.85, 16.283], [6.132, 6.454, 15.179], [10.245, 6.108, 15.977], [3.441, 2.437, 15.932], [10.123, 0.623, 14.848], [3.64, 3.812, 14.256], [2.353, 3.263, 17.677], [7.172, 3.04, 18.005], [3.785, 9.664, 15.617], [4.193, 5.84, 15.734], [9.392, 5.382, 11.883], [2.724, 9.715, 17.67], [1.032, 7.131, 15.015], [1.08, 3.066, 14.29], [0.743, 4.881, 18.008], [9.442, 2.679, 15.513], [8.313, 6.945, 13.678], [9.842, 4.672, 19.695], [2.869, 7.872, 15.272], [1.339, 0.867, 13.258]]}, "run_times": ["melt and quench of 2 cells with the learned potential PET-MAD, 64 runs (166 atoms): 3,038 to 5,411 s each on 4 vCPUs (AMD EPYC).", "r²SCAN relaxation, 128 runs (166 atoms): 117 to 782 s each on 16 vCPUs (AMD EPYC, Intel Xeon).", "HSE06 single point, 4 runs (166 atoms): 373 to 841 s each on 16 vCPUs (AMD EPYC, Intel Xeon)."]}